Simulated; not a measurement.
{"formula": "Ag3V4O12", "space_group": "P1", "property": "refractive index and optical absorption", "method": {"name": "r²SCAN by independent particles, moved to HSE06's gap, without excitons, local fields, phonons or spin–orbit coupling", "program": "dft", "known_error": "We have no test on magnets, and in our tests on 54 other crystals with direct gaps over 1.2 eV, it missed the refractive index measured below the gap by 3% on average."}, "notes": ["The onsets share the error of HSE06's gap. We have no test on such magnets, and in our tests on 44 magnetic insulators of 3d metals HSE06 missed the measured gap by 0.7 eV on average.", "Coordinates of k are in the reciprocal axes of the conventional cell.", "The remaining notes are on the crystal's structure and ground state.", "r²SCAN can choose the wrong magnetic order, or give one to a crystal that really has none."], "caution": "Some of these results are doubtful; see the notes after them.", "values": {"refractive_index_at_long_wavelengths": 3.08, "electronic_permittivity": 9.49, "refractive_index_at_589_nm": 2.63, "refractive_index_at_589_nm_by_polarisation": {"at 27° from b": 2.37, "at 10° from a": 2.65, "nearly perpendicular to the ab plane": 2.86}, "birefringence_at_long_wavelengths": 1.079, "birefringence_at_589_nm": 0.485, "abbe_number": null, "onset_of_direct_absorption_at_1_per_μm_eV": 0.81, "onset_above_band_gap_eV": 0.0, "onset_of_direct_absorption_at_10_per_μm_eV": 0.86, "direct_absorption_at_589_nm_per_μm": 4.2, "efficiency_of_an_ideal_solar_cell_0.5_μm_thick_by_direct_absorption_percent": 25.9}, "structure": {"cell": {"a": 7.08, "b": 8.68, "c": 8.803, "alpha": 75.32, "beta": 81.4, "gamma": 68.64}, "sites": [["Ag", "1a", 0, 0, 0], ["Ag", "1a", -0.0078, 0.1626, 0.577], ["Ag", "1a", 0.3493, 0.2534, 0.1805], ["Ag", "1a", 0.4299, 0.6233, 0.0862], ["Ag", "1a", 0.5087, 0.9981, 0.9796], ["Ag", "1a", 0.923, 0.6231, 0.0894], ["V", "1a", 0.109, 0.5496, 0.4524], ["V", "1a", 0.126, 0.3588, 0.8313], ["V", "1a", 0.2312, 0.8904, 0.3429], ["V", "1a", 0.2482, 0.6936, 0.7204], ["V", "1a", 0.6096, 0.5536, 0.448], ["V", "1a", 0.6242, 0.3591, 0.829], ["V", "1a", 0.7264, 0.8952, 0.3476], ["V", "1a", 0.7481, 0.6953, 0.719], ["O", "1a", 0.0328, 0.6251, 0.6992], ["O", "1a", 0.0863, 0.3896, 0.019], ["O", "1a", 0.157, 0.0966, 0.3213], ["O", "1a", 0.1801, 0.8869, 0.6063], ["O", "1a", 0.2015, 0.7246, 0.9041], ["O", "1a", 0.1545, 0.5222, 0.2663], ["O", "1a", 0.1658, 0.3569, 0.5638], ["O", "1a", 0.2073, 0.1484, 0.8602], ["O", "1a", 0.2801, 0.867, 0.1475], ["O", "1a", 0.3248, 0.6182, 0.473], ["O", "1a", 0.3602, 0.4138, 0.7783], ["O", "1a", 0.501, 0.8234, 0.3858], ["O", "1a", 0.5306, 0.6264, 0.7022], ["O", "1a", 0.5628, 0.3861, 0.017], ["O", "1a", 0.6224, 0.099, 0.3152], ["O", "1a", 0.6867, 0.8821, 0.5992], ["O", "1a", 0.7018, 0.7327, 0.9021], ["O", "1a", 0.6548, 0.524, 0.2658], ["O", "1a", 0.6846, 0.3611, 0.566], ["O", "1a", 0.7265, 0.1485, 0.8553], ["O", "1a", 0.7798, 0.8649, 0.151], ["O", "1a", 0.8281, 0.6184, 0.4718], ["O", "1a", 0.8564, 0.4209, 0.79], ["O", "1a", 0.9979, 0.8361, 0.3825]], "relaxed_in": "r²SCAN", "starting_structure": "a calculated one from the Materials Project"}, "ground_state": {"method": "r²SCAN", "program": "dft", "energy_above_hull_meV_per_atom": 31, "magnetic_order": "ferrimagnetic"}, "notes_on_the_results": {"notes": ["Every transition is moved up by 0.65 eV, which makes the least direct gap 0.81 eV, as in HSE06. That is also its band gap.", "The transition across r²SCAN's least direct gap, at the zone-boundary point k = (0, 0, 0.5), is weak: its Kane energy 2|p|²/m is 0.08 eV, as a mean over polarisations. The first transition at that point whose mean Kane energy is 1 eV or more lies 3.04 eV higher. But absorption is strong just above that gap, so the transition across the least direct gap doesn't describe the edge.", "The polarisations' onsets lie close together: their spread, from where one reaches 1 per μm to where all do, is 0.05 eV.", "Up to 8 eV, the mean ε₂, smoothed by 0.1 eV, has peaks of 12 at 0.9 eV and 6.8 at 4.3 eV.", "Light of 589 nm lies above the direct gap, so the index there is the real part of a complex one, which we haven't tested and which can change fast with the wavelength. The mean index rises by 0.4012 from 656 to 486 nm, for an Abbe number of 4.1, which doesn't count, since the crystal absorbs at or near those wavelengths.", "Sunlight (AM1.5G) offers 53.8 mA/cm² above the band gap of 0.81 eV, of which a film 500 nm thick on a mirror, with no reflection at its front, absorbs 53.3. With only the radiative loss of a perfect absorber with that gap, a film's efficiency would be 25.9%. That is as uncertain as the absorption near the edge.", "The shift exceeds the gap that it corrects, so the strength of the absorption near the edge is uncertain. Where that absorption is strong, the index is uncertain too, even at long wavelengths. In a magnet one shift for all transitions is crude, and those within an ion's own shell, which colour many such crystals, are missing.", "The remaining notes are on the crystal's structure and ground state.", "Its opposed Ag moments are equal, as in an antiferromagnet, and it counts as ferrimagnetic only because no symmetry relates their sites.", "Without a U, the gap in r²SCAN of a compound with moments on an open d shell can be several times too narrow."]}, "run_times": {"this_property": ["HSE06 single point with band energies, 3 runs (38 atoms, 18 k-points, bands at 7 k-points, spin-polarised): 1.7 to 2.7 min each on 32 vCPUs (AMD EPYC), summing to 6.9 min.", "PBEsol+U single point, 2 runs (38 atoms, 8 k-points, spin-polarised): 32 to 34 s each on 4 vCPUs (AMD EPYC).", "PBEsol+U search for the lowest filling of the orbitals (38 atoms, 8 k-points, spin-polarised, light settings): 58 s on 4 vCPUs (AMD EPYC).", "r²SCAN single point with independent-particle optics, 2 runs (38 atoms, 216 k-points, spin-polarised): 23 min (1 k-point for the optics, 84 empty bands) and 1.9 h (147 empty bands, k·p interpolation between the k-points) on 16 vCPUs (AMD EPYC).", "Together these used 40 vCPU-hours."]}}